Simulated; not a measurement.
{"formula": "UOsB4", "space_group": "Cmmm", "property": "a calculation that gave no result", "of": {"calculation": "a slab", "settings": {"faces": 3, "most_electrons": 2100, "hybrid_electrons": 1200, "states": true, "thickness": 12, "hybrid": false}, "face": "(2 2 1)"}, "method": {"name": "a slab, for the crystal as relaxed in r²SCAN", "program": "dft"}, "notes": ["The remaining notes are on the crystal's structure and ground state.", "A partly filled 5f shell has several states in r²SCAN, and a calculation can end in one that is up to 0.1 eV per atom above the lowest, with another gap and another ranking of the magnetic orders. In our tests, r²SCAN's volumes for metals with moments on uranium ran from 4% too small to 7% too large.", "DFT can miss strong correlation in the 5f bands of uranium, so the real states at the Fermi level may be quite different.", "r²SCAN can give a metal moments that are too large, or that the real one lacks, and can choose the wrong order."], "caution": "The crystal's structure or ground state is in some doubt; see the notes after the results.", "structure": {"cell": {"a": 7.351, "b": 9.446, "c": 3.55}, "sites": [["U", "4i", 0, 0.2004, 0], ["Os", "4g", 0.3104, 0, 0], ["B", "4h", 0.1213, 0, 0.5], ["B", "4j", 0, 0.4078, 0.5], ["B", "8q", 0.2227, 0.3411, 0.5]], "relaxed_in": "r²SCAN", "starting_structure": "a calculated one from the Materials Project"}, "ground_state": {"method": "r²SCAN", "program": "dft", "energy_above_hull_meV_per_atom": 0, "magnetic_order": "antiferromagnetic"}, "notes_on_the_results": {"notes": ["The slab of (2 2 1) gave no values. A run needed more time or memory than it was given.", "The remaining notes are on the crystal's structure and ground state.", "The ground state's moments on uranium are the spins alone, without the orbital moments that spin–orbit coupling brings. The real moments on uranium, and their order, may be quite different, and in many such metals they vanish.", "In its magnetic order, a distortion shifts atoms by up to 0.01 Å, which is averaged out in the structure that is given."]}, "run_times": {"this_calculation": ["The learned potential PET-OMat, first guess at the structure, which DFT may not use (24 atoms): 19 s on 4 vCPUs (Intel Xeon).", "The learned potential PET-OMat, screening and relaxations of candidate slabs, 4 runs: from 54 s (at most 96 atoms, 1 face) to 2.6 min (at most 200 atoms, 4 faces) on 16 vCPUs (AMD EPYC), summing to 7.0 min.", "r²SCAN relaxation in a fixed cell, with its SCF unconverged, 2 runs (120 atoms, 16 k-points, spin-polarised, cell with vacuum): 56 min to 2.1 h each on 16 vCPUs.", "r²SCAN relaxation in a fixed cell, out of memory (120 atoms, 16 k-points, spin-polarised, cell with vacuum): 4 s on 32 vCPUs (AMD EPYC).", "r²SCAN relaxation in a fixed cell, 2 runs (spin-polarised, cell with vacuum, 5 steps): 6.7 min (24 atoms, 77 k-points) and 23 min (72 atoms, 33 k-points) on 16 vCPUs.", "r²SCAN single point, 4 runs (spin-polarised): from 5.2 min (24 atoms, 160 k-points, cell with vacuum) to 31 min (72 atoms, 64 k-points, cell with vacuum) on 16 vCPUs, summing to 53 min.", "Together these used 72 vCPU-hours."]}}